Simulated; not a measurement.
{"material": "amorphous Al₆₉Si₃₁ oxynitride with 32% N", "nominal_atomic_percent": {"Al": 28.43, "N": 18.81, "O": 39.98, "Si": 12.77}, "how_its_cells_were_made": "The learned potential PET-MAD-S 1.6 cooled 6 melts of about 102 atoms (starting temperature 3900 to 4200 K) at 85 to 93 K/ps, with its pressure corrected to DFT's, to 45% of their starting temperature, and then to 300 K in a few ps. VASP, in r²SCAN+rVV10 without spin, then relaxed each glass's atoms and volume at 0 K. Springs kept the hot anions from pairing. So fast a quench leaves more disorder than a real glass has, and the composition may really crystallise or unmix.", "cell": "Number 2 of 6. One cell's values scatter about the glass's.", "atoms_in_the_cell": {"Al": 29, "N": 19, "O": 41, "Si": 13}, "structure": {"method": "A learned potential's quench, last relaxed in r²SCAN+rVV10 by our DFT code.", "cubic_cell_side_angstrom": 10.404, "positions_angstrom": {"Al": [[3.4, 6.87, 6.37], [8.99, 9.32, 5.39], [4.62, 3.99, 7.62], [0.54, 8.9, 10.34], [2.45, 2.64, 5.44], [1.63, 4.62, 10.31], [4.48, 0.64, 9.87], [10.27, 3.35, 5.48], [5.2, 1.61, 3.54], [6.58, 2.86, 5.36], [3.86, 9.33, 2.27], [6.39, 9.9, 4.54], [4.85, 4.32, 0.32], [1.11, 0.49, 6.57], [0.97, 7.88, 5.28], [4.5, 7.02, 3.53], [0.42, 9.67, 2.76], [6.63, 10.38, 7.56], [6.89, 2.48, 9.24], [10.0, 6.63, 1.69], [8.08, 4.53, 0.94], [10.09, 5.45, 3.91], [9.93, 3.46, 8.96], [6.47, 9.62, 10.4], [0.38, 3.38, 1.96], [8.44, 1.98, 3.23], [1.33, 8.02, 8.07], [9.6, 6.31, 9.05], [3.4, 7.16, 0.17]], "N": [[6.56, 9.0, 8.71], [4.78, 9.07, 4.04], [7.35, 1.66, 7.66], [0.92, 6.75, 3.73], [7.91, 8.76, 3.76], [7.39, 6.41, 5.26], [3.49, 5.39, 3.35], [8.71, 6.04, 2.84], [3.03, 0.35, 5.83], [1.58, 6.73, 6.79], [0.72, 2.95, 10.31], [0.65, 5.05, 8.72], [3.26, 7.52, 2.0], [6.92, 0.79, 3.11], [1.06, 5.34, 1.53], [8.41, 2.48, 5.08], [2.9, 1.27, 0.05], [4.29, 8.41, 6.96], [5.57, 1.25, 5.4]], "O": [[8.29, 3.48, 9.72], [0.91, 1.83, 5.38], [0.42, 0.19, 10.22], [4.82, 0.64, 8.02], [4.22, 3.35, 1.66], [6.1, 6.85, 2.9], [4.72, 6.29, 5.3], [9.67, 5.13, 5.61], [0.19, 3.79, 3.74], [3.52, 2.76, 4.08], [4.07, 0.82, 2.47], [2.76, 8.01, 4.97], [3.32, 5.26, 10.34], [1.43, 1.37, 8.1], [5.8, 3.41, 3.74], [5.96, 4.23, 6.4], [7.28, 9.65, 6.06], [8.9, 3.18, 1.95], [0.01, 8.37, 1.52], [3.36, 5.22, 7.51], [0.22, 9.36, 4.45], [9.39, 0.43, 2.64], [1.54, 2.14, 2.34], [2.09, 8.12, 9.73], [6.4, 4.74, 0.86], [9.55, 0.34, 6.47], [6.22, 1.09, 10.17], [1.53, 4.05, 6.15], [7.76, 9.32, 1.06], [2.06, 10.04, 2.17], [1.17, 9.18, 6.85], [9.7, 2.9, 7.28], [5.3, 3.47, 9.14], [3.72, 2.69, 6.81], [10.18, 7.96, 9.02], [5.92, 6.42, 7.6], [8.52, 5.99, 7.77], [4.71, 7.31, 9.54], [4.76, 9.59, 0.62], [9.56, 7.71, 5.96], [9.11, 5.89, 0.26]], "Si": [[6.06, 5.9, 6.09], [7.94, 9.94, 2.51], [7.53, 7.01, 3.58], [4.3, 1.16, 6.55], [8.69, 1.73, 6.67], [8.77, 6.32, 6.25], [3.75, 9.22, 5.48], [1.66, 5.16, 7.32], [1.36, 1.43, 9.71], [4.22, 3.94, 3.18], [2.64, 1.19, 1.74], [2.16, 6.22, 2.68], [5.39, 7.89, 8.22]]}}, "density": {"method": "The volume that VASP's r²SCAN+rVV10 gave after the learned potential's quench.", "known_error": "It was 4% from the measured density (root mean square) in 45 oxide glasses and dense films.", "g_per_cm3": 3.05}, "thermal_conductivity": {"method": "Calculated by the harmonic theory of Allen and Feldman, in r²SCAN+rVV10 without spin, by our plane-wave PAW DFT code. That relaxed the cell's atoms again at its volume, to 0.003 eV/Å, and found its force constants by perturbation theory, at 500 eV and Γ. They were interpolated to 4×4×4 wavevectors, with the long-ranged forces of the Born charges. A mode's diffusivity sums its couplings to the others by the heat flux, and we gave that sum's delta function a Gaussian's standard deviation of 1.6 meV, which is four spacings of the lower half of the modes. The modes have Bose–Einstein statistics, and the structure is frozen at every temperature. Anharmonicity, the long free paths of sound waves, any electrons' heat and a film's interfaces are left out.", "known_error": "It usually reads low, and it failed its check on films. For about 55 bulk oxide glasses at room temperature, it gave a median 0.8 of the measured value, and 0.65 to 1.1 for eight in ten. About a quarter of those were measured as diffusivities, which we multiplied by our own heat capacities. For 19 oxide and nitride films the median was 0.8 too, but that range was 0.5 to 1.6, and it predicted the changes between one laboratory's films no better than assuming none. In–Zn and In–Ga–Zn oxides read 0.45 to 0.75, and no oxide of Hf or Zr could be checked. Other temperatures are nearly unchecked, and the cold values can be much lower still, as Si₃N₄'s was at 100 K.", "cautions": ["Some of these results are doubtful; see the notes after them."], "at_300_k_w_per_m_k": 1.33, "along_x_y_and_z_at_300_k_w_per_m_k": [1.33, 1.3, 1.35], "by_temperature_w_per_m_k": {"100 K": 0.5, "150 K": 0.8, "200 K": 1.03, "250 K": 1.2, "300 K": 1.33, "400 K": 1.49, "500 K": 1.59, "600 K": 1.65}, "notes_on_the_results": {"cautions": ["In this cell, halving or doubling the Gaussian changes the value at 100 K by 11%."]}}, "dielectric_response": {"method": "Perturbation theory in r²SCAN+rVV10 by our DFT code, on a shifted 2×2×2 mesh, with the ions' part from the harmonic modes at Γ. One soft mode can dominate that part in a cell.", "known_error": "These weren't themselves checked against measurements. In 356 oxide cells both constants were a median 2% above those of a method in VASP, whose static constant erred by about 25% against measured oxides. That one was 1.6 to 1.8 times too high for five of nine films with much La or Zr, and only 0.4 to 0.6 of the four highest measured constants, those of Nb₂O₅, SrTa₂O₆, LaLuO₃ and a bismuth borate.", "electronic_dielectric_constant": 3.17, "static_dielectric_constant": 8.73, "mean_born_charges_e": {"Al": 2.79, "N": -2.24, "O": -1.91, "Si": 3.07}}, "run_times": ["r²SCAN+rVV10 relaxation, perturbation theory with a field and Allen–Feldman sums in our DFT code (102 atoms): 382 s on 16 vCPUs (AMD EPYC)."]}